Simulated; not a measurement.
{"formula": "In2HfI2Cl4", "space_group": "C2/m", "property": "effective masses", "method": {"name": "r²SCAN+rVV10 without spin–orbit coupling or phonons, as the bare bands' conductivity masses, averaged over each edge's carriers at 300 K", "program": "Our DFT code and BoltzTraP2 26.3.1", "known_error": "In our tests against HSE06 with spin–orbit coupling, r²SCAN's mean masses were 8% off for the electrons of 12 semiconductors and 13% off for the holes of nine, which were mostly too light."}, "notes": ["A carrier's mass is the harmonic mean over directions.", "The distance to the next band is the least at one k-point, among the states within 0.1 eV of the edge.", "Spin–orbit coupling on its heavy atoms can change the masses markedly.", "Coordinates of k are in the reciprocal axes of the conventional cell.", "The remaining notes are on the crystal's structure and ground state.", "The gap of a halide in r²SCAN+rVV10 is typically 25 to 35% too narrow, by our tests."], "caution": "The crystal's structure or ground state is in some doubt; see the notes after the results.", "values": {"electron_mass_mₑ": 0.89, "electron_masses_by_direction_mₑ": {"at 13° from the normal to the bc plane": 0.84, "at 13° from c": 0.91, "along b": 0.93}, "electron_density_of_states_mass_mₑ": 0.85, "effective_density_of_conduction_states_at_300_K_per_cm3": 2e+19, "conduction_bottom_at": "zone-boundary point k = (1, 0, 0)", "distance_to_the_next_conduction_band_eV": 0.51, "hole_mass_mₑ": 0.63, "hole_masses_by_direction_mₑ": {"along b": 0.3, "at 19° from [101]": 0.83, "at 12° from [10−1]": 3.7}, "hole_density_of_states_mass_mₑ": 1.4, "effective_density_of_valence_states_at_300_K_per_cm3": 4.3e+19, "valence_top_at": "zone-boundary point k = (0.5, 0.5, 0)", "distance_to_the_next_valence_band_eV": 0.27}, "structure": {"cell": {"a": 12.189, "b": 7.011, "c": 6.952, "beta": 94.58}, "sites": [["In", "4i", 0.3227, 0, 0.7684], ["Hf", "2a", 0, 0, 0], ["I", "4i", 0.1424, 0, 0.3462], ["Cl", "8j", 0.1122, 0.2463, 0.8629]], "relaxed_in": "r²SCAN+rVV10", "starting_structure": "a calculated one from the Alexandria database"}, "ground_state": {"method": "r²SCAN+rVV10", "program": "our DFT code", "energy_above_hull_meV_per_atom": 49, "magnetic_order": "none"}, "repeats": [{"of": "a calculation of effective masses", "report": ["Carrier masses, on the structure that our DFT code relaxed, by BoltzTraP2 on VASP's bands in r²SCAN+rVV10 without spin–orbit coupling, whose gap is 2.29 eV. They are averaged over the carriers in all of a band edge's valleys at 300 K, with one relaxation time. Below, k is in the reciprocal axes of the conventional cell.", "Electrons, whose edge lies at the zone-boundary point k = (1, 0, 0): 0.85 mₑ at 6° from [101], 0.92 at 20° from c and 0.94 along b, with a harmonic mean of 0.90. Their density-of-states mass, with all bands and valleys, is 0.86 mₑ. At the edge's own wavevector, the next band lies 0.66 eV higher. Among the states within 0.1 eV of the edge, that vertical distance falls to about 0.50 eV.", "Holes, whose edge lies at the zone-boundary point k = (0.5, 0.5, 0): 0.30 mₑ along b, 0.84 at 19° from [101] and 3.73 at 12° from [10−1], with a harmonic mean of 0.63. Their density-of-states mass, with all bands and valleys, is 1.44 mₑ. At the edge's own wavevector, the next band lies 0.50 eV lower. Among the states within 0.1 eV of the edge, that vertical distance falls to about 0.27 eV.", "Each run chooses its own uniform k-mesh, which here has 180 points, so part of any difference from another run may be the mesh's."], "run_times": {"this_calculation": ["BoltzTraP2, band interpolation and Boltzmann transport (9 atoms, 5 bands, 697 irreducible k-points): 25 s on 4 vCPUs (AMD EPYC)."]}}], "notes_on_the_results": {"notes": ["The remaining notes are on the crystal's structure and ground state.", "The crystal's relaxation moved far from the starting structure."]}, "run_times": {"this_property": ["Our DFT code, r²SCAN+rVV10 single point with band energies, 6 runs (9 atoms, 36 k-points): from 8 s (bands at 53 k-points) to 19 s (bands at 320 k-points) on 16 vCPUs, summing to 77 s.", "BoltzTraP2, band interpolation and Boltzmann transport (9 atoms, 5 bands, 703 irreducible k-points): 23 s on 4 vCPUs (AMD EPYC).", "Together these used 22 vCPU-minutes."]}}